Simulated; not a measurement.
{"formula": "Cs4Ta2S11", "space_group": "Pca2_1", "property": "orbital make-up of the electronic states", "method": {"name": "r²SCAN+rVV10, with Löwdin's projections of the states", "program": "our DFT code", "known_error": "In our tests on 61 crystals, our DFT code and VASP agreed within 0.05 eV on a centre and 1 point on a share nine times in ten, but another choice of orbitals often changes a share by 10 to 60% of itself, and typically moves a centre by 0.1 eV, or by 0.3 for an early metal's d and 0.7 for a metal's p."}, "notes": ["Our DFT code projects the states on free atoms' orbitals, made orthogonal by Löwdin's method, and our own script averages over energy, so counts and shares are approximate.", "A shell's centre is the mean energy of the middle 80% of its filled states, over all its element's atoms, and its marks are the means around their 10% and 90% points. Its count includes its share of the bonds, so a formally empty shell has one too.", "Energies are from the valence-band top, and states are counted down to −17 eV. A shell may have gaps between its marks, so its centre is a mean and needn't be a level. Weight in a distant band can pull a mark far out, and the centre too.", "The shares of the highest filled and the lowest empty state are means over any states that are degenerate with them. Those within 0.3 eV can differ, since a flatter band nearby can outweigh that state.", "The rest of the states lies in shells that aren't named, such as most elements' outer s, or in no orbital, as between the atoms. Most metals' empty p shells aren't projected on, so their neighbours' counts and shares take in part of that weight.", "The empty d shell of Cs isn't projected on, so the other atoms' shares take in part of that weight.", "These states are calculated without spin–orbit coupling, which would split Cs 5p and Ta 5d.", "The remaining notes are on the crystal's structure and ground state.", "The gap in r²SCAN+rVV10 is typically 20 to 30% too narrow, by our tests."], "values": {"filled_shells": {"Cs 5p": {"electrons_per_atom": 6.0, "centre_eV": -7.87, "lower_mark_eV": -8.4, "upper_mark_eV": -7.4}, "Ta 5d": {"electrons_per_atom": 3.7, "centre_eV": null, "lower_mark_eV": null, "upper_mark_eV": -1.4}, "S 3p": {"electrons_per_atom": 4.5, "centre_eV": -2.62, "lower_mark_eV": -5.7, "upper_mark_eV": -0.3}}, "shares_within_0.3_eV_of_the_valence_band_top_percent": {"S 3p": 95, "Ta 5d": 1, "the rest": 4}, "shares_within_0.3_eV_of_the_conduction_band_bottom_percent": {"Ta 5d": 46, "S 3p": 38, "the rest": 16}, "shares_of_the_highest_filled_state_percent": {"S 3p": 96, "Ta 5d": 1, "the rest": 3}, "shares_of_the_lowest_empty_state_percent": {"Ta 5d": 51, "S 3p": 28, "the rest": 21}}, "structure": {"cell": {"a": 13.848, "b": 8.001, "c": 18.224}, "sites": [["Cs", "4a", 0.0435, 0.1934, 0], ["Cs", "4a", 0.0717, 0.1791, 0.3016], ["Cs", "4a", 0.2065, 0.8137, 0.1508], ["Cs", "4a", 0.2339, 0.6604, 0.9004], ["Ta", "4a", 0.0787, 0.2656, 0.745], ["Ta", "4a", 0.1273, 0.2254, 0.5586], ["S", "4a", 0.03, 0.4645, 0.6461], ["S", "4a", 0.0337, 0.7391, 0.0055], ["S", "4a", 0.0419, 0.0491, 0.6509], ["S", "4a", 0.0591, 0.7419, 0.3091], ["S", "4a", 0.0705, 0.4154, 0.4593], ["S", "4a", 0.112, 0.5642, 0.7313], ["S", "4a", 0.1734, 0.0371, 0.8008], ["S", "4a", 0.1916, 0.0185, 0.4913], ["S", "4a", 0.193, 0.2692, 0.8488], ["S", "4a", 0.2386, 0.4208, 0.0737], ["S", "4a", 0.2498, 0.2487, 0.6585]], "relaxed_in": "r²SCAN+rVV10", "starting_structure": "a measured one from the Crystallography Open Database"}, "ground_state": {"method": "r²SCAN+rVV10", "program": "our DFT code", "energy_above_hull_meV_per_atom": 2, "magnetic_order": "none"}, "notes_on_the_results": {"notes": ["Part of Ta 5d lies far down, among the s bands, which pull its lower mark down to −10.5 eV, and can pull its centre too, which comes out at −3.48 eV, so neither is given as a value.", "The highest energy at which Cs 5p holds most of the states is −7.58 eV, and the next band begins 2.35 eV above that."]}, "run_times": {"this_property": ["Our DFT code, r²SCAN+rVV10 single point with density of states (68 atoms, 3×3×3 k-mesh, 84-point k-mesh for the density of states): 11 min on 16 vCPUs (AMD EPYC)."]}}